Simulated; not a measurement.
{"formula": "C4H6AuClN2", "space_group": "P-1", "property": "Bader charges", "method": {"name": "r²SCAN+rVV10, with Bader's analysis of the density", "program": "our DFT code", "known_error": "In our tests on over 100 crystals, our DFT code's and VASP's mean charges of an element differed by 0.01 e in the median, and by about 0.3 e at most, in perchlorates, where our DFT code's match a calculation with all the electrons."}, "notes": ["Sites are numbered by element in the order of the structure's list, and are given only where an element's atoms differ by 0.05 e or more.", "A Bader charge is not an oxidation state: in a salt it's usually smaller, and in an alloy it also counts how the atoms share the space.", "Our own script averages the atoms' charges, and gives any maximum of the density on a bond between two like atoms of a non-metal or metalloid to those atoms.", "The values leave out spin–orbit coupling.", "The remaining notes are on the crystal's structure and ground state.", "In a crystal of molecules, the gap in r²SCAN+rVV10 was typically 35 to 45% narrower than by G₀W₀ in our tests.", "With spin–orbit coupling a gap in r²SCAN+rVV10 is usually too narrow, so it needn't be nearer the real one than the gap without."], "structure": {"cell": {"a": 8.996, "b": 8.742, "c": 9.932, "alpha": 66.74, "beta": 81.02, "gamma": 61.16}, "sites": [["Au", "1a", 0, 0, 0], ["Au", "1f", 0.5, 0, 0.5], ["Au", "2i", 0.1949, 0.9709, 0.6809], ["C", "2i", 0.069, 0.2333, 0.1132], ["C", "2i", 0.1701, 0.4189, 0.1759], ["C", "2i", 0.2701, 0.1207, 0.9733], ["C", "2i", 0.3075, 0.2293, 0.016], ["C", "2i", 0.3308, 0.6327, 0.2654], ["C", "2i", 0.3435, 0.328, 0.6019], ["C", "2i", 0.3797, 0.8207, 0.3708], ["C", "2i", 0.3905, 0.4187, 0.6579], ["N", "2i", 0.1209, 0.1246, 0.0347], ["N", "2i", 0.1793, 0.2992, 0.1034], ["N", "2i", 0.4356, 0.6774, 0.3251], ["N", "2i", 0.4883, 0.1789, 0.5847], ["H", "2i", 0.0439, 0.7358, 0.824], ["H", "2i", 0.0389, 0.4966, 0.2009], ["H", "2i", 0.2172, 0.5154, 0.1023], ["H", "2i", 0.2034, 0.6893, 0.3058], ["H", "2i", 0.2191, 0.3585, 0.5722], ["H", "2i", 0.2475, 0.3323, 0.2779], ["H", "2i", 0.2474, 0.9152, 0.3753], ["H", "2i", 0.3357, 0.044, 0.902], ["H", "2i", 0.3184, 0.5418, 0.6857], ["H", "2i", 0.327, 0.6921, 0.1457], ["H", "2i", 0.3872, 0.4808, 0.3014], ["H", "2i", 0.4106, 0.2643, -0.0065], ["Cl", "2i", 0.016, 0.2257, 0.494], ["Cl", "2i", 0.3665, 0.7058, 0.8671]], "relaxed_in": "r²SCAN+rVV10", "starting_structure": "a measured one from the Crystallography Open Database"}, "values": {"mean_charges_e": {"Au": 0.34, "C": 0.54, "N": -1.31, "H": 0.11, "Cl": -0.55}, "charges_of_unlike_sites_e": {"Au1": 0.41, "Au2": 0.4, "Au3": 0.26, "C1": 1.06, "C2": 0.32, "C3": 0.42, "C4": 0.37, "C5": 0.3, "C6": 0.42, "C7": 1.06, "C8": 0.38, "N1": -1.26, "N2": -1.35, "N3": -1.35, "N4": -1.27, "H1": 0.16, "H2": 0.07, "H3": 0.08, "H4": 0.09, "H5": 0.13, "H6": 0.07, "H7": 0.16, "H8": 0.13, "H9": 0.13, "H10": 0.07, "H11": 0.07, "H12": 0.14}, "mean_basin_volumes_Å3": {"Au": 27.4, "C": 9.8, "N": 11.9, "H": 5.9, "Cl": 30.4}}, "ground_state": {"method": "r²SCAN+rVV10", "program": "our DFT code", "energy_above_hull_meV_per_atom": 242, "magnetic_order": "none"}, "notes_on_the_results": {"notes": ["The remaining notes are on the crystal's structure and ground state.", "Its volume ends 8% smaller and its cell's b ends 7% shorter than in the measured structure from which it began. The calculation leaves out thermal and zero-point expansion."]}, "run_times": {"this_property": ["Our DFT code, r²SCAN+rVV10 single point with Bader charges (56 atoms, 80 k-points): 55 s on 16 vCPUs (Intel Xeon)."]}}